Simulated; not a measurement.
{"formula": "Ir2Sn3", "space_group": "C2/c", "property": "Mössbauer parameters", "of": {"nucleus": "193Ir"}, "method": {"name": "r²SCAN", "program": "dft", "known_error": "These runs use's own PAW data, which differ from the ground state's."}, "notes": ["Spin–orbit coupling is left out, which can move the gradients at and beside Ir and Sn. In our tests it moved some heavy elements' by next to nothing, and Bi's in Bi₂Se₃ by over half."], "structure": {"cell": {"a": 11.915, "b": 6.108, "c": 7.192, "beta": 123.71}, "sites": [["Ir", "8f", 0.0723, 0.234, 0.4964], ["Sn", "4e", 0, 0.6019, 0.25], ["Sn", "8f", 0.1849, 0.0933, 0.2755]], "relaxed_in": "r²SCAN", "starting_structure": "a calculated one from the Alexandria database"}, "values": {"sites": {"Ir": {"isomer_shift_mm_per_s": -0.28, "quadrupole_splitting_mm_per_s": 2.76, "Vzz_1e21_V_per_m2": 16.3, "asymmetry": 0.78, "Vzz_axis": "along b"}}}, "ground_state": {"method": "r²SCAN", "program": "dft", "energy_above_hull_meV_per_atom": 42, "magnetic_order": "none"}, "notes_on_the_results": {"notes": ["The parameters are for atoms at rest. Velocities are for the γ ray of 73 keV. The splitting has the sign of eQVzz, for the ground level's tabulated quadrupole moment Q of +751 mb (Stone, IAEA, INDC(NDS)-0833, 2021).", "By Löwdin's projections in the DFT code, Ir's d orbitals hold 8.20 electrons, and dxy + dx²−y² − (dxz + dyz)/2 − dz² is −0.03, with z along the axis of Vzz. These counts move charge from anions to cations, so they compare only between sites with like neighbours, and to about 0.03 electron. A positive imbalance makes Vzz more positive, but uneven p orbitals, which aren't counted, often outweigh it.", "The isomer shift is against Ir metal, from the density at the nucleus by a straight line that is fitted to the measured shifts of 7 sites. So few sites make the known error itself unsure, and five of them are complex ions, which we calculated in salts of our own choice.", "The remaining notes are on the crystal's structure and ground state.", "Another structure of this formula, one from Alexandria in space group P6_3/mmc, lies 21 meV per atom below the crystal."]}, "run_times": {"this_property": ["r²SCAN single point with electric field gradients (10 atoms, 1,944 k-points): 2.3 min on 16 vCPUs (Intel Xeon).", "r²SCAN single point with electric field gradients on a coarser k-mesh as a check (10 atoms, 864 k-points): 2.3 min on 4 vCPUs (Intel Xeon).", "r²SCAN single point (10 atoms, 384 k-points): 13 s on 16 vCPUs (AMD EPYC).", "Together these used 49 vCPU-minutes."]}}